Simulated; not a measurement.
{"what": "Modifying a surface, as before an etch: added F, on bare Pd(111)", "coverage": "1 F atom in the cell, which is 1.3 per nm², or 1/12 for each (1×1) cell of the unreconstructed face", "series": "The coverage changes, through 1, 3, 4, 6, 9, 12, 18 and 24 in the cell.", "method": "Plane-wave PAW DFT in our DFT code, with a smooth cutoff centred on 570 eV, a shifted 4×4 mesh, a dipole correction, and Gaussian smearing of 0.2 eV, extrapolated to zero. Slabs and gases were relaxed in r²SCAN+rVV10. RPBE and rev-vdW-DF2 are single points on the r²SCAN+rVV10 structures and lattice, and of those only rev-vdW-DF2 has dispersion. The cell keeps the untreated lattice, so a modified layer can be strained. Energies have no zero-point, thermal or spin–orbit terms, and none is a barrier. Each slab's energy had a search for lower electronic states, spin-polarised ones included. Each gas is the lowest of a few shapes, in each functional's own lowest spin, which needn't be the measured ground state.", "starting_surface": "Pd₆₀, over 78.6 Å². The slab was cut from the bulk crystal, with 5 atomic layers. The lowest 2 are held at the bulk's places.", "search": "Basin hopping with short anneals, on the learned potentials PET-MAD-XS and PET-MAD-S (1.6), which have no spin, tried 6,770 structures, with the added atoms on the surface, in its bonds and beneath it. The lowest structures with other added elements were also tried here, first on a learned potential. The surface's own atoms could move, but none was added or lost. A structure didn't count if a molecule had come off, if two like added atoms had bonded, if one lay among the held atoms, or if it stood over 6 Å above the starting top. DFT calculated 4 of them and relaxed 2, with PET-MAD-S choosing the optimiser's steps. The lowest in this cell needn't be the real surface's form, nor one that it can reach.", "known_errors": "This kind's check against measurements passed for structures, and missed for energies and levels. In r²SCAN+rVV10, 25 bond lengths of adatoms on metals, Si and Ge were off by a mean 1.3% (0.03 Å), and the commonest site was right in all 30 layers, though for I on Ni(100) the lowest structure was a rebuilt one, and not the measured overlayer. It overbound H, O, Cl and I on metals by a mean 12% of the bond to the free atom (0.41 eV in 14 cases, against a mark of 8%), and by 28% in the four with a halogen. On those 14, rev-vdW-DF2 erred by 12% and RPBE by 5%. They take the lowest calculated coverage, which can be below the measured one. In r²SCAN+rVV10, eight changes of a work function, ionisation energy or electron affinity were off by a mean 38% (0.51 eV, against a mark of 25%), and 11 of 12 measured signs were right. The largest error was 87% (2.6 eV), for O on diamond, where the search found a rebuilt layer that the real surface needn't have. Against nine measured enthalpies of reactions among main-group gases, the bare electronic energies were off by a mean 2% (0.16 eV) in r²SCAN+rVV10, 8% in RPBE, 5% in rev-vdW-DF2 and 2% in HSE06. Against four of tungsten's fluorides, which also lack spin–orbit coupling, r²SCAN+rVV10 overbound by a mean 7% (0.9 eV). Removal energies haven't been checked against measurements, and aren't etch rates. They can jump by several eV between coverages, with how well the hole heals. Of about 1,600 whose remaining atoms another calculation also reached, a fifth were over 10% lower with the rest in its lowest known form. RPBE's removal energies can be far below the others'. In one test each on Si, TiN and HfO₂, relaxing the slabs in RPBE at its own volume raised them by 1, 5 and 19% (up to 0.65 eV), which closed under a fifth of that difference. A second search, twice as hard and from another seed, ended over 0.05 eV a cell above or below the first in 3 of 78 plain overlayers, and in 33 of 76 rebuilt layers. Those 33 differed by a median 3% of the mean reaction energy (0.04 eV), and four by over 10%. On the same structures and one k-point, VASP differed from our DFT code by a mean 0.7% in both 173 reaction energies (0.01 eV) and 100 removal energies (0.03 eV).", "doubts": ["Some of these results are doubtful; see the notes after them."], "lowest_structure_in_r²SCAN+rVV10": "The added atoms lie on the surface, and break none of its back bonds.", "reaction_energies_eV (negative is downhill)": [{"reaction": "1/2 F₂(g) → F(surface)", "mean_from_the_starting_surface": {"r²SCAN+rVV10": -2.51, "RPBE": -1.76, "rev-vdW-DF2": -2.16}, "methods_on_its_sign": "they agree"}, {"reaction": "F(g) → F(surface)", "mean_from_the_starting_surface": {"r²SCAN+rVV10": -3.37, "RPBE": -2.74, "rev-vdW-DF2": -3.34}, "methods_on_its_sign": "they agree"}, {"reaction": "HF(g) → F(surface) + 1/2 H₂(g)", "mean_from_the_starting_surface": {"r²SCAN+rVV10": 0.3, "RPBE": 0.93, "rev-vdW-DF2": 0.55}, "methods_on_its_sign": "they agree"}], "taking_off_an_atom": {"about": "The energy to take one atom of the surface into the gas, alone or with ligands from within 5 Å. PET-MAD-S ranked up to 12 unlike atoms that have enough within that reach, mostly with only their own and the nearest others, and DFT relaxed what the easiest of those left behind. That had no further search, so each value is an upper bound on its reaction's energy in this cell. A lone atom was taken from a modified site. Bonds and moves are net changes, since a like atom can drop into the hole. Only these products were tried.", "from_this_surface": [{"leaves_as": "Pd(g)", "its_unpaired_electrons_in_r²SCAN+rVV10": 0, "energy_eV": {"r²SCAN+rVV10": 5.27, "RPBE": 3.49, "rev-vdW-DF2": 4.68}, "methods_on_the_sign": "they agree", "bonds_cut": {"Pd–Pd": 9, "Pd–F": 1}, "atoms_tried": 1, "largest_move_of_the_rest_Å": 0.17, "doubts": ["Some of these results are doubtful; see the notes after them."], "notes_on_the_results": {"doubts": ["It's magnetic in r²SCAN+rVV10 (24.1 μB over all atoms) but hardly or not at all in RPBE, so that may be r²SCAN's known excess of magnetism.", "In r²SCAN+rVV10 the program warned of: unconfirmed state.", "In RPBE the program warned of: unconfirmed state.", "In rev-vdW-DF2 the program warned of: unconfirmed state."]}}], "from_the_starting_surface": [{"leaves_as": "Pd(g)", "its_unpaired_electrons_in_r²SCAN+rVV10": 0, "energy_eV": {"r²SCAN+rVV10": 5.48, "RPBE": 3.9, "rev-vdW-DF2": 4.99}, "methods_on_the_sign": "they agree", "bonds_cut": {"Pd–Pd": 9}, "atoms_tried": 1, "largest_move_of_the_rest_Å": 0.06, "doubts": ["Some of these results are doubtful; see the notes after them."], "notes_on_the_results": {"doubts": ["It's magnetic in r²SCAN+rVV10 (23.8 μB over all atoms) but hardly or not at all in RPBE, so that may be r²SCAN's known excess of magnetism.", "In r²SCAN+rVV10 the program warned of: unconfirmed state.", "In RPBE the program warned of: unconfirmed state.", "In rev-vdW-DF2 the program warned of: unconfirmed state."]}}]}, "the_modified_layer": {"about": "All in r²SCAN+rVV10, as means over each group. For the surface's own atoms, two numbers are the values before and after the modification. Bonds are judged by distance. A back bond joins two of the starting surface's atoms, other than H and terminal groups, and counts as broken once it's 25% longer or another atom has gone into it. ICOHP (more negative for a stronger covalent bond, and not a bond energy) and the bond order ICOBI come from our DFT code's own, still provisional projection, and compare only between bonds of the same elements. Bader's charges are left out where their basins are in doubt. Löwdin's depend on the projection, and show only trends.", "added_atoms": [{"atoms": "1 F, bonded to 3 Pd, in an fcc hollow", "height_over_those_Å": 1.51, "Bader_charge_e": -0.64, "Löwdin_charge_e": -0.58, "F–Pd": {"length_Å": 2.235, "ICOHP_eV": -1.14, "ICOBI": 0.15}}], "lowest_and_highest_added_atom_over_the_starting_top_Å": [1.51, 1.51], "mean_distance_to_the_nearest_like_added_atom_Å": {"F": 9.53}, "the_surface's_atoms": [{"atoms": "3 Pd, bonded to 1 F of the added atoms", "rise_Å": 0.0, "Bader_charge_e": [-0.04, 0.15], "change_of_Löwdin_charge_e": 0.18, "size_of_the_Hirshfeld_moment_μB": [0.35, 0.44], "back_bonds_an_atom": {"before": 9.0, "kept": 9.0}, "kept_back_bonds": {"to": "Pd", "length_Å": [2.754, 2.769], "ICOHP_eV": [-0.91, -0.84], "ICOBI": [0.171, 0.156]}}], "broken_back_bonds_in_the_cell": 0, "the_cell's_net_and_summed_absolute_moments_μB": {"before": [24.22, 24.2], "after": [24.83, 24.9]}}, "levels_eV": {"work_function_before_and_after": {"r²SCAN+rVV10": [5.26, 5.57], "RPBE": [5.03, 5.32], "rev-vdW-DF2": [5.5, 5.79]}, "its_change": {"r²SCAN+rVV10": 0.32, "RPBE": 0.3, "rev-vdW-DF2": 0.29}}, "other_structures": {"others_that_r²SCAN+rVV10_relaxed_to_within_0.01_to_0.2_eV_a_cell": 0, "some_with_other_sites_or_bonds (which needn't be the next lowest)": [{"r²SCAN+rVV10_energy_above_this_one_eV_a_cell": 0.41, "added_atoms": "1 F bonded to 3 Pd. Broken bonds of the surface's own: 20. New ones: 20."}]}, "structure": {"about": "Relaxed in r²SCAN+rVV10, in Cartesian Å, and without its 36 deepest atoms.", "cell": [[9.529, 0.0, 0.0], [-4.765, 8.253, 0.0], [0.0, 0.0, 28.0]], "added": ["F 2.38 4.13 12.49"], "others": ["Pd 1.56 5.55 10.98", "Pd 4.03 4.13 10.98", "Pd 1.56 2.70 10.98", "Pd -3.16 5.51 10.97", "Pd 6.35 0.02 10.97", "Pd -0.81 6.88 10.97", "Pd -3.17 8.24 10.97", "Pd 8.72 1.37 10.97", "Pd 6.37 2.74 10.97", "Pd -0.81 4.13 10.95", "Pd 3.98 1.36 10.95", "Pd 3.98 6.89 10.95", "Pd 0.80 6.86 8.75", "Pd 0.80 1.39 8.75", "Pd 5.54 4.13 8.75", "Pd -1.59 5.50 8.71", "Pd -3.97 6.88 8.71", "Pd 7.94 2.75 8.71", "Pd -1.58 8.25 8.71", "Pd 5.56 1.37 8.71", "Pd 7.94 0.00 8.71", "Pd 3.18 5.50 8.71", "Pd 0.80 4.13 8.71", "Pd 3.18 2.75 8.71"]}, "notes_on_the_results": {"doubts": ["It's magnetic in r²SCAN+rVV10 (24.9 μB over all atoms) but hardly or not at all in RPBE, so that may be r²SCAN's known excess of magnetism.", "In r²SCAN+rVV10 the program warned of: unconfirmed state.", "In RPBE the program warned of: unconfirmed state.", "In rev-vdW-DF2 the program warned of: unconfirmed state.", "Of the starting surface: It's magnetic in r²SCAN+rVV10 (24.2 μB over all atoms) but hardly or not at all in RPBE, so that may be r²SCAN's known excess of magnetism."]}, "run_times": ["r²SCAN+rVV10 relaxation of the starting surface in our DFT code, with other functionals' single points (60 atoms): 1,795 s on 16 vCPUs (AMD EPYC).", "r²SCAN+rVV10 relaxations of a gas in our DFT code, with other functionals' single points, 5 runs (1 to 2 atoms): 29 to 1,851 s each on 8 vCPUs (AMD EPYC).", "relaxations with the treatment undone, on the learned potential PET-MAD-S (1.6): 23 s on 32 vCPUs (AMD EPYC 9755).", "r²SCAN+rVV10 relaxations of the surfaces that products leave behind, in our DFT code, with other functionals' single points, 2 runs (59 to 60 atoms): 1,076 to 1,264 s each on 32 vCPUs (AMD EPYC).", "basin hopping on the learned potentials PET-MAD-XS and PET-MAD-S (1.6), 2 runs (61 atoms): 528 to 716 s each on 16 vCPUs (AMD EPYC).", "r²SCAN+rVV10 relaxations of a coverage's candidates in our DFT code, with other functionals' single points (61 atoms): 3,071 s on 32 vCPUs (Intel Xeon).", "relaxations with a learned potential, and not DFT, 3 runs (61 atoms): 1 s each on one shared H100."]}